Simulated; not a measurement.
{"formula": "Ca2SiO4", "space_group": "P2_1/c", "property": "point defect", "of": {"defect": "O vacancy", "site": ["O", "4e", 0.1499, 0.1679, 0.1375]}, "method": {"name": "HSE06 supercell at one k-point, with the atoms held where r²SCAN left them after a search in PBEsol, and corrected for its size", "program": "VASP 6.6.1, with our DFT code for the band gap and the permittivities, and pydefect 0.10.1 for the correction", "known_error": "Seven anion vacancies' levels were 0.5 eV from measured ones on average."}, "notes": ["The remaining notes are on the crystal's structure and ground state.", "A real form can lie above another if it is made at high pressure or temperature. DFT can also misrank two forms, as r²SCAN puts rutile above anatase, and hcp Co above bcc.", "The gap in r²SCAN is typically 20 to 30% too narrow, by our tests."], "caution": "Some of these results are doubtful; see the notes after them.", "values": {"host_band_gap_eV": 6.64, "stable_charges": [2, 0, -1], "transition_levels": [{"charges": "+2/0", "above_valence_band_eV": 3.79, "below_conduction_band_eV": 2.86}, {"charges": "0/-1", "above_valence_band_eV": 6.25, "below_conduction_band_eV": 0.39}]}, "structure": {"cell": {"a": 5.505, "b": 6.738, "c": 10.387, "beta": 117.03}, "sites": [["Ca", "4e", 0.017, 0.0023, 0.2985], ["Ca", "4e", 0.2952, 0.6562, 0.5688], ["Si", "4e", 0.3494, 0.2184, 0.5817], ["O", "4e", 0.1499, 0.1679, 0.1375], ["O", "4e", 0.2752, 0.1704, 0.9271], ["O", "4e", 0.2755, 0.5138, 0.0583], ["O", "4e", 0.3287, 0.7501, 0.3066]], "relaxed_in": "r²SCAN", "starting_structure": "a measured one from the Crystallography Open Database"}, "ground_state": {"method": "r²SCAN", "program": "our DFT code", "energy_above_hull_meV_per_atom": 14, "magnetic_order": "none"}, "notes_on_the_results": {"notes": ["Charges from +2 to −2 were calculated, in a supercell of 112 atoms whose images lie 11.5 Å apart. There, at one mean-value k-point, away from Γ, VASP relaxed eleven defect structures with PBEsol, and then, with r²SCAN, the best at each charge that the defect held. A relaxation stops, often at its first step in the second functional, once it is predicted to gain under 4 meV more in the first or 8 meV in the second, and that gain is counted. One that runs out of steps may have up to 50 meV left. The size correction (after Kumagai and Oba) uses a static permittivity of 11.0 to 13.6 by axis. Of three sites it is on the one that is lowest at a charge of +2, by 0.91 and 1.29 eV in PBEsol. Its other charges were started only there, and on another site its levels may differ. Of the four sites that O has, only three were calculated.", "VASP then ran HSE06 on five of the defect's structures and on the perfect cell, with the atoms held. Those are the states that were stable in r²SCAN or might become so, and the hybrid hasn't tested any other charge. The valence-band top is the perfect cell's highest level, moved by r²SCAN's step from its k-point to the true top, and the gap of 6.6 eV is HSE06's by our DFT code.", "As the Fermi level rises through the gap, the defect's charge goes from +2 to 0, then −1. (+2/0) lies 3.79 eV above the valence-band top and 2.86 eV below the conduction-band bottom. It takes more than one electron at once (negative U), and there the charge +1 lies 0.68 eV higher. (0/−1) lies 6.25 eV above the valence-band top and 0.39 eV below the conduction-band bottom.", "Counting from the valence-band top, the study from r²SCAN's energies, in the same gap, has (+2/0) at 3.70 eV; (0/−1) at 6.14 eV.", "At a charge of +2, its nearest Si (at first 1.64 Å away) moves about 0.85 Å outwards. At a charge of 0, its nearest Si (at first 1.64 Å away) moves about 0.2 Å inwards. At a charge of −1, with one unpaired electron and 78% of the atoms' spin on five Ca and one O, its nearest Si (at first 1.64 Å away) moves about 0.1 Å inwards.", "In the study in r²SCAN, the last electron at a charge of −1 is bound hardly more deeply, if at all, than one that traps itself in the perfect crystal, which gains 0.65 eV with its self-interaction avoided. So it may belong or pass to the host, and that charge may not be stable. HSE06 often makes so wide a gap too narrow, by a few tenths of an eV or, in the widest, by over 2 eV, so levels may lie further from one edge or both than is given, and one just inside the true gap may be missed.", "The remaining notes are on the crystal's structure and ground state.", "The crystal lies 14 meV per atom above another structure of this formula, a measured one (COD 9014595) in space group Pnma."]}, "run_times": {"this_property": ["Our DFT code, r²SCAN single point (28 atoms, 30 k-points): 12 s on 4 vCPUs (AMD EPYC).", "Our DFT code, HSE06 single point (28 atoms, 18 k-points): 55 s on 16 vCPUs (AMD EPYC).", "Our DFT code, r²SCAN single point with band energies (28 atoms, 72 k-points, bands at 4 k-points): 8 s on 16 vCPUs (AMD EPYC).", "Our DFT code, r²SCAN DFPT Γ-point phonons, permittivity and Born charges with their ground state (28 atoms, 30 k-points, further k-points of its own for the field's response): 61 s on 16 vCPUs (AMD EPYC).", "pydefect, finite-size charge corrections, 18 runs: 2 to 3 s each on 4 vCPUs (AMD EPYC), summing to 39 s.", "Its runs, timed or not, include those on the perfect crystal, and the semilocal search for the defect's structures."]}}